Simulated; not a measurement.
{"formula": "Na4Mn3ZrSe8", "space_group": "R-3m", "property": "relaxed structure and formation energy", "method": {"name": "r²SCAN", "program": "dft", "known_error": "On magnetic metals in our tests, it missed measured formation enthalpies by 0.08 eV per atom and volumes by 2% on average. Its competing phases and elements may have used any of our builds. Put on one zero, their energies agreed within 0.13 meV per atom in nine of ten, but about one magnetic run in fifty ended in another state."}, "notes": ["A learned potential took the relaxation's first steps, and DFT finished it. No distortion of lower symmetry was looked for, except any that an order of spins or orbitals brings, so the crystal may be unstable against one.", "The hull is built from a list of measured and predicted phases of these elements, in the same method. Most of those were relaxed by a learned potential and then loosely by DFT, which in a few left the potential's cell as it was.", "In our tests the cohesive energies of 22 transition metals missed by 0.4 eV per atom on average, and a compound carries its elements' errors in proportion.", "The states at the Fermi level are averaged over about 0.1 eV.", "A label such as Na1 counts that element's sites, in the structure's order.", "Our list of phases has no other structure of this formula, so none was compared.", "Without a U, r²SCAN can turn an insulating sulfide or selenide with moments into a metal, as r²SCAN did GaV₄S₈ in our tests, though most such metals had no gap in HSE06 either.", "r²SCAN can give a metal moments that are too large, or that the real one lacks, and can choose the wrong order."], "structure": {"cell": {"a": 7.715, "c": 20.673}, "sites": [["Na", "3a", 0, 0, 0], ["Na", "9e", 0.5, 0, 0], ["Mn", "9d", 0.5, 0, 0.5], ["Zr", "3b", 0, 0, 0.5], ["Se", "6c", 0, 0, 0.2341], ["Se", "18h", 0.1658, 0.8342, 0.0942]], "relaxed_in": "r²SCAN", "before_relaxation": {"source": "a calculated one from the Alexandria database", "space_group": "R-3m", "cell": {"a": 7.729, "c": 20.909}, "sites": [["Na", "3a", 0, 0, 0], ["Na", "9e", 0.5, 0, 0], ["Mn", "9d", 0.5, 0, 0.5], ["Zr", "3b", 0, 0, 0.5], ["Se", "6c", 0, 0, 0.2331], ["Se", "18h", 0.1645, 0.8355, 0.0953]]}}, "values": {"formation_energy_eV_per_atom": -1.188, "energy_above_hull_meV_per_atom": 17, "cohesive_energy_eV_per_atom": 3.68, "band_gap_eV": 0.0, "states_at_fermi_level_per_eV_per_atom": 0.41, "unenhanced_sommerfeld_coefficient_mJ_per_K2_per_mol_of_atoms": 0.97, "density_g_per_cm3": 4.58, "volume_Å3_per_atom": 22.2, "magnetic_order": "ferromagnetic", "kind_of_order_is_decided_in_this_method": true, "net_moment_μB_per_formula_unit": 13.0, "dimensions_of_bonding": 3, "is_polar": false, "nearest_neighbours_Å": {"Mn–Se": 2.63, "Zr–Se": 2.69, "Na–Se": 2.95}, "neighbours": {"Na1": "6 Se at 2.95 Å [NaSe₆ octahedron, angles 81 to 99°]", "Na2": "6 Se (4 at 2.96 and 2 at 3.03 Å) [NaSe₆ octahedron, angles 80 to 100°]", "Mn": "6 Se (2 at 2.63 and 4 at 2.68 Å) [MnSe₆ octahedron, angles 87 to 93°]", "Zr": "6 Se at 2.69 Å [ZrSe₆ octahedron]", "Se1": "3 Mn at 2.63 Å and 3 Na at 3.03 Å", "Se2": "2 Mn at 2.68 Å, 1 Zr at 2.69 Å and 3 Na (1 at 2.95 and 2 at 2.96 Å)"}, "shortest_distances_of_other_pairs_Å": {"Na–Na": 3.86, "Mn–Mn": 3.86, "Mn–Zr": 3.86}, "lowest_mixture_of_other_formulas": [{"formula": "Na2Mn2Se3", "space_group": "C2/c", "share_of_atoms": 0.438, "formation_energy_eV_per_atom": -1.138, "structure_is_from": "the Materials Project"}, {"formula": "Na2ZrSe3", "space_group": "C2/m", "share_of_atoms": 0.375, "formation_energy_eV_per_atom": -1.549, "structure_is_from": "the Materials Project"}, {"formula": "MnSe2", "space_group": "P-3m1", "share_of_atoms": 0.188, "formation_energy_eV_per_atom": -0.675, "structure_is_by_analogy": true}], "energy_above_that_mixture_meV_per_atom": 17}, "notes_on_the_results": {"notes": ["Through its 6 Se, Na1 shares edges with 6 Na and 6 Mn, and corners with 6 Zr. Through its 6 Se, Na2 shares edges with 6 Na, 4 Mn and 2 Zr, and corners with 6 Mn. Through its 6 Se, Mn shares edges with 6 Na, 4 Mn and 2 Zr, and corners with 6 Na. Through its 6 Se, Zr shares edges with 6 Na and 6 Mn, and corners with 6 Na.", "The formation energy is relative to bcc Na, antiferromagnetic δ-Mn (lower in r²SCAN than its usual form), ω-Zr (lower in r²SCAN than its usual form) and trigonal Se.", "The MnSe₂ in the mixture lies 46 meV per atom below a measured form, which is in space group Pa-3 (COD 1010097).", "Its Fermi level lies about 0.5 eV below a gap of about 0.6 eV, with 2 holes between them for every 16 atoms."]}, "run_times": {"relaxation_and_ground_state": ["The learned potential PET-OMat, first guess at the structure, which DFT may not use (16 atoms): 7 s on 4 vCPUs (AMD EPYC).", "r²SCAN single point (16 atoms, 3×3×3 k-mesh, spin-polarised): 15 s on 4 vCPUs (Intel Xeon).", "r²SCAN single point, 13 runs (spin-polarised): from 7 s (16 atoms, 196 k-points, light settings) to 3.4 min (64 atoms, 196 k-points) on 16 vCPUs, summing to 11 min.", "r²SCAN relaxation (16 atoms, 5×5×5 k-mesh, spin-polarised, 5 steps): 19 s on 16 vCPUs (Intel Xeon).", "r²SCAN single point with band energies, 2 runs (16 atoms, 784 k-points, spin-polarised): 58 s (bands at 3 k-points) and 88 s (bands at 90 k-points) on 16 vCPUs (Intel Xeon).", "Together these used 3.7 vCPU-hours."]}}